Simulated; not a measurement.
{"formula": "Nb3Al", "space_group": "Pm-3n", "property": "phonon-limited electrical resistivity", "method": {"name": "An attempt at harmonic phonons and their coupling to the electrons by linear response in r²SCAN, without spin–orbit coupling, and then at the Boltzmann equation, whose result our own script scales to the converged plasma energy", "program": "dft", "known_error": "In our tests, several metals that have been made had an imaginary phonon in PBEsol, and of the 48 that didn't, three had one in r²SCAN."}, "notes": ["The DFT code relaxed the crystal again in r²SCAN, where its volume is the same. Linear response gave its harmonic phonons and their coupling to the electrons, on a mesh that stands for a supercell 16 Å wide. The electrons' smearing of 0.4 eV, with which the phonons were calculated, can hide a weak charge-density wave. For the sums over the Fermi surface, the phonons and their coupling were interpolated onto a much denser mesh."], "caution": "Some of these results are doubtful; see the notes after them.", "structure": {"cell": {"a": 5.184}, "sites": [["Nb", "6c", 0.25, 0, 0.5], ["Al", "2a", 0, 0, 0]], "relaxed_in": "r²SCAN", "starting_structure": "a calculated one from the Materials Project"}, "values": {"resistivity_300K_microohm_cm": null}, "ground_state": {"method": "r²SCAN", "program": "dft", "energy_above_hull_meV_per_atom": 37, "magnetic_order": "none"}, "notes_on_the_results": {"notes": ["No value is given. In r²SCAN it has an imaginary harmonic phonon, of 4.5i meV at Γ, with 256 k-points. An earlier run, on another mesh of 216 k-points, found the phonons at that same wavevector real. So that mode depends on the meshes, and these runs don't settle whether the crystal is stable. Over the three modes of that frequency, Nb has 100% of the atoms' mean square displacement. Of the mean square motion between Nb and its nearest neighbours (Nb), nearly all is across the bonds. The run stops at the first phonon past about 2.5i meV, so any that it hadn't reached may be more strongly imaginary. There were 2 runs, in which the phonons' mesh, the k-points and the Fermi surface's mesh stood for supercells of the following widths. At 16, 31 and 83 Å, some phonons came out imaginary between the calculated wavevectors, and λ was 3.42. At 18, 36 and 108 Å, a calculated phonon was imaginary, at 4.5i meV. The last run that gave numbers is the one at 16, 31 and 83 Å.", "Its electrons' mean free path would be only a few atomic spacings, where the Boltzmann equation fails. The run's numbers follow all the same. They may be far off.", "By the Boltzmann equation, phonons give a perfect crystal 181 μΩ cm at 300 K.", "Carriers, in r²SCAN: a plasma energy of 4.50 eV, 1.70 states per eV per atom at the Fermi level, and a root mean square speed of 0.28 × 10⁶ m/s.", "Scattering: λ = 3.42, and λ_tr = 3.18 with each collision counted by how much it turns the current. Half of λ_tr comes from phonons under 12.9 meV. The lifetime, by Drude's formula, is 1.33 fs.", "In μΩ cm, the resistivity is 1207 λ_tr over the square of the plasma energy in eV, times 0.97 for how fully 300 K excites the phonons, and times 0.98 for the rest: the current favours the states that scatter least, and the bands change within kT of the Fermi level. With only the temperature and the phonons' excitation changed, as in Ziman's formula, it rises by 0.350% per K at 300 K, and falls to 34.5 μΩ cm at 77 K, where that formula errs high. Half of the resistivity at 77 K comes from phonons under 11.5 meV.", "The mean free path, weighted by the current, is 0.554 nm. That is so short that a real crystal's resistivity would begin to saturate, below this value. A square wire 8 nm wide along an edge of the cubic cell would have 189 μΩ cm, if its walls scatter every electron diffusely. Wires in other directions may differ: in our two tests on cubic metals, they gave up to 7% more in NiAl, and about twice as much in ReO₃.", "By Drude's formula, the resistivity is scaled from the plasma energy on the Fermi surface's mesh to the converged one. The mean free path isn't scaled, and its change with the mesh isn't given. With an eighth of the points on the mesh for the Fermi surface, the resistivity comes out 16% lower, and the wire's differs by 7%. That is usually mostly the coarser mesh's own error, and no error bar. The density of states on the mesh for the Fermi surface is 5% below the converged one, so λ is probably about as much too low. The figure that is given for the states at the Fermi level is the converged one, and not the mesh's. These numbers are from the run at 16, 31 and 83 Å. The phonons were calculated directly at none of the wavevectors that would double the primitive cell, so an instability there could be missed. The usual correction of the interpolated phonons, from a finer mesh of k-points, couldn't be had, so they are interpolated plainly, which can put λ a fifth or more off.", "Its λ is over 1.3, and one so large is often overstated. In our test, three compounds with one got about two to four times the λ that measurements give. The resistivity rises with λ. The Fermi level lies on a narrow peak, where the density of states is 27% above its mean over about 0.2 eV either way. The smeared phonons don't feel that peak, and scattering would wash it out, so λ may be too high. Spin fluctuations are left out, and if they are strong here they would add to the resistivity."]}, "run_times": {"this_property": ["r²SCAN single point, 2 runs (8 atoms): 3 s (5×5×5 k-mesh) and 9 s (686 k-points) on 4 vCPUs.", "r²SCAN relaxation (8 atoms, 7×7×7 k-mesh, 3 steps): 6 s on 4 vCPUs (Intel Xeon 6975P-C).", "r²SCAN DFPT electron–phonon coupling with its ground state, Boltzmann resistivity and Eliashberg equations (8 atoms, 6×6×6 k-mesh, 3×3×3 q-mesh, 16×16×16 fine k- and q-mesh): 50 min on 16 vCPUs (Intel Xeon).", "r²SCAN DFPT electron–phonon coupling with its ground state, Boltzmann resistivity and Eliashberg equations, stopped early after an imaginary phonon (8 atoms, 256 k-points, 32-point q-mesh): 35 s on 60 vCPUs (AMD EPYC).", "Together these used 14 vCPU-hours."]}}